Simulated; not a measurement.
{"formula": "Ni8SiAs2", "space_group": "C2/m", "property": "plasma frequency and Fermi velocity", "method": {"name": "r²SCAN", "program": "The DFT code and BoltzTraP2 26.3.1", "known_error": "In our tests on 28 metals, its plasma frequencies missed the measured ones by 13% in the median and were mostly too high, most of all in the magnets Fe and FeSn, at 1.7 and 2.6 times the measured."}, "notes": ["BoltzTraP2 interpolated the bands from 3162 irreducible k-points. The sums over the Fermi surface are at 300 K, without spin–orbit coupling. The plasma frequency is Drude's, unscreened. All electrons are taken to have one mean free path λ, which isn't calculated. Correlations that make electrons heavier are left out."], "values": {"plasma_frequency_eV": 3.42, "rms_fermi_velocity_1e5_m_per_s": 3.01, "resistivity_times_mean_free_path_1e-16_ohm_m2": 13.7, "lowest_plasma_frequency_eV": 2.67, "highest_plasma_frequency_eV": 3.75, "resistivity_times_mean_free_path_along_best_axis_1e-16_ohm_m2": 11.1, "resistivity_times_mean_free_path_along_worst_axis_1e-16_ohm_m2": 20.1}, "structure": {"cell": {"a": 12.734, "b": 3.75, "c": 5.793, "beta": 114.87}, "sites": [["Ni", "4i", 0.0878, 0, 0.4426], ["Ni", "4i", 0.1695, 0, 0.9353], ["Ni", "4i", 0.3184, 0, 0.73], ["Ni", "4i", 0.4709, 0, 0.1951], ["Si", "2a", 0, 0, 0], ["As", "4i", 0.3222, 0, 0.3285]], "relaxed_in": "r²SCAN", "starting_structure": "a calculated one from the Alexandria database"}, "ground_state": {"method": "r²SCAN", "program": "dft", "energy_above_hull_meV_per_atom": 36, "magnetic_order": "none"}, "notes_on_the_results": {"notes": ["The plasma frequency is 3.75 eV along b, 3.73 at 9° from c and 2.67 at 9° from the normal to the bc plane, with a root mean square of 3.42. On their own k-mesh, these sums have 0.56 states per eV and atom at the Fermi level.", "The resistivity times λ is 11.1 × 10⁻¹⁶ Ω m² at 10° from c, 12.5 along b and 20.1 at 10° from the normal to the bc plane, with a harmonic mean of 13.7."]}, "run_times": {"this_property": ["r²SCAN single point with band energies, 11 runs (11 atoms, 384 k-points): from 14 s (bands at 164 k-points) to 31 s (bands at 790 k-points) on 16 vCPUs (AMD EPYC), summing to 4.3 min.", "BoltzTraP2, band interpolation and Boltzmann transport, 4 runs (11 atoms, 7 bands): from 4 s (164 irreducible k-points) to 53 s (3,162 irreducible k-points) on 4 vCPUs (AMD EPYC), summing to 70 s.", "Together these used 73 vCPU-minutes."]}}